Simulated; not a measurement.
{"formula": "In3Te4", "space_group": "P-43m", "property": "relaxed structure and formation energy", "method": {"name": "r²SCAN+rVV10", "program": "dft", "known_error": "On compounds with a large volume per atom in our tests, it missed measured formation enthalpies by 0.06 eV per atom and volumes by 1.7% on average. Its competing phases and elements may have used one too. Put on one zero, their energies agreed within 0.13 meV per atom in nine of ten, but about one magnetic run in fifty ended in another state."}, "notes": ["A learned potential took the relaxation's first steps, and DFT finished it. No distortion of lower symmetry was looked for, except any that an order of spins or orbitals brings, so the crystal may be unstable against one.", "The values with spin–orbit coupling rest on a further run, with no atom moved. All the others leave it out.", "The hull is built from a list of measured and predicted phases of these elements, in the same method. Most of those were relaxed by a learned potential and then loosely by DFT, which in a few left the potential's cell as it was.", "The states at the Fermi level are averaged over about 0.1 eV.", "The formation energy is relative to fcc In and trigonal Te."], "values": {"formation_energy_eV_per_atom": -0.337, "energy_above_hull_meV_per_atom": 90, "cohesive_energy_eV_per_atom": 2.9, "band_gap_eV": 0.0, "states_at_fermi_level_per_eV_per_atom": 0.5, "unenhanced_sommerfeld_coefficient_mJ_per_K2_per_mol_of_atoms": 1.18, "density_g_per_cm3": 5.51, "volume_Å3_per_atom": 36.82, "magnetic_order": "none", "formation_energy_with_spin_orbit_eV_per_atom": -0.333, "band_gap_with_spin_orbit_eV": 0.0, "states_at_fermi_level_with_spin_orbit_per_eV_per_atom": 0.51, "dimensions_of_bonding": 3, "is_polar": false, "nearest_neighbours_Å": {"In–Te": 2.86}, "neighbours": {"In": "4 Te at 2.86 Å [InTe₄ tetrahedron, angles 104 to 120°]", "Te": "3 In at 2.86 Å"}, "lowest_mixture_of_other_formulas": [{"formula": "In7Te10", "space_group": "R32", "share_of_atoms": 0.809, "formation_energy_eV_per_atom": -0.424, "structure_is_from": "the Materials Project"}, {"formula": "InTe", "space_group": "R3m", "share_of_atoms": 0.191, "formation_energy_eV_per_atom": -0.439, "structure_is_by_analogy": true}], "energy_above_that_mixture_meV_per_atom": 90}, "structure": {"cell": {"a": 6.364}, "sites": [["In", "3c", 0, 0.5, 0.5], ["Te", "4e", 0.2246, 0.2246, 0.2246]], "relaxed_in": "r²SCAN+rVV10", "before_relaxation": {"source": "a calculated one from the Alexandria database", "space_group": "P-43m", "cell": {"a": 6.496}, "sites": [["In", "3c", 0, 0.5, 0.5], ["Te", "4e", 0.2281, 0.2281, 0.2281]]}}, "notes_on_the_results": {"notes": ["Through its 4 Te, In shares corners with 8 In (In–Te–In 104°).", "Another structure of this formula, one from the Materials Project in space group R-3m, lies 67 meV per atom below the crystal. That structure has a formation energy of −0.403 eV per atom and 31.0 Å³ per atom, and is listed with 7 atoms in its primitive cell. On its own mesh of k-points, that structure's gap is zero in r²SCAN+rVV10. The Materials Project or the COD lists a sample in that space group.", "No moments survive from a start with parallel spins. The first, coarse run had moments, which died in the relaxation."]}, "run_times": {"relaxation_and_ground_state": ["The learned potential PET-MAD, first guess at the structure, which DFT may not use (7 atoms): 11 s on 4 vCPUs (Intel Xeon).", "r²SCAN+rVV10 single point, 3 runs (7 atoms): from 8 s (128 k-points, light settings) to 12 s (128 k-points, spin-polarised, light settings) on 4 vCPUs (AMD EPYC), summing to 31 s.", "r²SCAN+rVV10 relaxation, 3 runs (7 atoms): from 13 s (500 k-points, 5 steps) to 17 s (128 k-points, spin-polarised, 6 steps) on 16 vCPUs (AMD EPYC), summing to 44 s.", "r²SCAN+rVV10 single point with band energies (7 atoms, 256 k-points, bands at 44 k-points): 21 s on 4 vCPUs (AMD EPYC).", "r²SCAN+rVV10 single point with density of states (7 atoms, 5×5×5 k-mesh, 10×10×10 k-mesh for the density of states): 18 s on 4 vCPUs (AMD EPYC).", "r²SCAN+rVV10+SOC single point with density of states (7 atoms, 5×5×5 k-mesh, 10×10×10 k-mesh for the density of states): 20 s on 16 vCPUs (AMD EPYC).", "Together these used 22 vCPU-minutes."]}}